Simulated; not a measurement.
{"property": "XPS core-level shifts at a defect", "host": "wurtzite BeO", "formula": "BeO", "space_group": "P6_3mc", "defect": "F on a site of O next to Li on a site of Be", "symbol": "F_O–Li_Be(0)", "charge": 0, "series": ["Core-level shifts of F in wurtzite BeO", "Core-level shifts of Li in wurtzite BeO", "Core-level shifts of the host's atoms around a guest on a site of O next to Li on a site of Be in wurtzite BeO"], "method": "Every value is calculated by DFT, and not measured, in the plane-wave PAW program VASP 6.6.1. The cell has 224 sites, on a lattice from r²SCAN in our DFT code, with one mean-value k-point, a cutoff of 410 eV and the PAW files Be_GW, F, Li_GW and O. The start is the lowest state of this charge in an earlier search of many sites, shapes and spins, in r²SCAN and HSE06. Its relaxation is in the meta-GGA r²SCAN, as a closed shell. That state's bonds, charges and core levels are used to choose at most three atoms, within 5.5 Å of the defect. On that structure, r²SCAN, the screened hybrid HSE06 and the GGA PBEsol give each one's binding energy as the difference of two total energies (ΔSCF), without and with a whole core hole. Its electron leaves the cell, the valence electrons relax, and the atoms and the other core electrons are held. The hole has no spin, and there is no spin–orbit coupling. Such an energy holds a constant of the PAW file, so only its shift is given, from a reference in the same supercell. Our own code aligns each cell with the perfect one by its far atoms' core levels, and takes out the potential of a charged defect's images, as Kumagai and Oba's point charges (Phys. Rev. B 89, 195205) in the crystal's calculated static permittivity. Bader charges are from critic2, with the smooth valence density summed in the whole density's basins, so they can differ from all-electron ones. The warm-ups start from neutral atoms' density, which in a charged cell draws a harmless warning from VASP's mixer (BRMIX).", "definitions": "A positive shift is to a higher binding energy. It's that between two peaks of one sample, with one Fermi level, in the limit of few defects. A defect that moves the Fermi level also moves all the peaks together, which isn't counted. A charged defect's own potential is counted, with no screening by free carriers or by a nearby defect of the other sign. The initial-state part is from the Kohn–Sham core level in the ground state, and the screening part is the rest, which is negative where the electrons screen the hole better than at the reference. The final state is the one that an SCF with a closed shell reached, and there are no satellites, widths or intensities. Few atoms lie beside a dilute defect, so a shift doesn't show that its peak could be seen. A small v is a vacancy.", "lab_check": "This method missed its lab check, whose mark was a mean miss of 25%. On 36 shifts of a host's atom with one or two known bonds changed, r²SCAN's mean miss was 0.63 eV, or 56% of the measured shifts' mean size (59% in HSE06 and 52% in PBEsol). Of the 34 that were measured at 0.3 eV or more, it gave 33 the right sign and 1 almost no shift, but it gave the smaller shift of Si–H in silicon the wrong sign. All are lines of O, C, Si, Ge or As, so no metal's line was checked, and none was measured at a lone defect in a bulk crystal. They are of the same bond at a surface, at an interface or in a film, where its strain, screening and charge differ. Our shift was too large in 13 of the 14 where our defect was charged (mostly O–H), and too small in 15 of the 22 where it was neutral. On 6 shifts between two forms of a guest, mostly in heavily doped or implanted samples, r²SCAN's mean miss was 2.55 eV (89%), with every sign right. Most of that miss is from two shifts in SiO₂ between forms of opposite charge, which it made about 2.5 times too large.", "known_error": "In our tests in r²SCAN, a cell about twice as large moved 35 shifts at 16 charged defects by a mean 0.02 eV (1.5% of their mean size) and at most 0.08, and 12 shifts at 6 neutral ones by a mean 0.04 eV (6%) and at most 0.15, at a deep defect in silicon. A cutoff of 600 eV with harder PAW files for the light elements moved 20 shifts by a mean 0.01 eV (0.7%). Like atoms' core levels in the perfect cells differ by up to 0.04 eV, and mostly by under 0.01, so a shift of under 0.1 eV means little. Searching 61 defects again, with three times the random moves, found a lower state at 7 of their 183 stable charges (4%).", "lines": [{"line": "F 1s", "atom": "F1", "which": "the defect's own F", "neighbours_in_r²SCAN": "3 Be at 1.74 to 1.78 Å and 1 Li at 1.85 Å", "Bader_charge_in_r²SCAN_e": -0.93, "against": "the line of F_O(+1) in the same crystal", "shift_eV": {"r²SCAN": -0.6, "HSE06": -0.6, "PBEsol": -0.6}, "agreement_between_methods": "The three methods agree on the sign. They span 0.00 eV, or 0% of their mean size.", "parts_in_r²SCAN_eV": {"initial_state": -0.83, "screening": 0.23}, "alignment_and_images_included_in_r²SCAN_eV": -0.53, "reference_sites_in_r²SCAN": [{"neighbours": "4 Be at 1.80 to 1.89 Å", "Bader_charge_e": -0.95}]}, {"line": "Li 1s", "atom": "Li2", "which": "the defect's own Li", "neighbours_in_r²SCAN": "3 O at 1.79 to 1.80 Å and 1 F at 1.85 Å", "Bader_charge_in_r²SCAN_e": 0.82, "against": "the line of Li_Be(-1) in the same crystal", "shift_eV": {"r²SCAN": 1.34, "HSE06": 1.36, "PBEsol": 1.31}, "agreement_between_methods": "The three methods agree on the sign. They span 0.05 eV, or 4% of their mean size.", "parts_in_r²SCAN_eV": {"initial_state": 1.24, "screening": 0.1}, "alignment_and_images_included_in_r²SCAN_eV": 0.5, "reference_sites_in_r²SCAN": [{"neighbours": "4 O at 1.81 to 1.83 Å", "Bader_charge_e": 0.82}]}, {"line": "O 1s", "atom": "O6", "which": "the O whose bonds the defect changes most, or one of several such, which is on or near a site of its own, 1.8 Å from the nearest part of the defect", "neighbours_in_r²SCAN": "3 Be at 1.58 to 1.59 Å and 1 Li at 1.79 Å", "Bader_charge_in_r²SCAN_e": -1.69, "against": "the line of O in the perfect crystal", "shift_eV": {"r²SCAN": -0.86, "HSE06": -0.89, "PBEsol": -0.86}, "agreement_between_methods": "The three methods agree on the sign. They span 0.03 eV, or 3% of their mean size.", "parts_in_r²SCAN_eV": {"initial_state": -0.97, "screening": 0.11}, "alignment_and_images_included_in_r²SCAN_eV": -0.03, "reference_sites_in_r²SCAN": [{"neighbours": "4 Be at 1.64 to 1.65 Å", "Bader_charge_e": -1.72}]}], "structure_in_r²SCAN": {"shape": "One F lies on a 4-fold site of O, with 3 Be at 1.74 to 1.78 Å and 1 Li at 1.85 Å. One Li lies on a 4-fold site of Be, with 3 O at 1.79 to 1.80 Å and 1 F at 1.85 Å. Those two atoms are 1.85 Å apart.", "largest_force_eV_per_Å": 0.02, "triplet_above_the_closed_shell_at_this_structure_and_k_point_eV": 8.9, "nearest_and_most_shifted_atoms": {"columns": "atom, x, y and z (Å from the defect's middle), Bader charge (e), and initial-state shift (eV; Be 1s, F 1s, Li 1s and O 1s) from its own site in the perfect crystal, or for one of the defect's own atoms from its reference", "rows": ["F1 -0.762 -0.440 -0.289 -0.93 -0.83", "Li2 0.762 0.440 0.290 +0.82 +1.24", "Be3 -2.097 0.476 0.338 +1.72 +0.68", "Be4 -0.636 -2.055 0.338 +1.73 +0.68", "Be5 -0.633 -0.365 -2.063 +1.73 +0.65", "O6 2.196 -0.449 -0.294 -1.69 -0.97", "O7 0.709 2.127 -0.294 -1.69 -0.97", "O8 0.708 0.409 2.091 -1.69 -0.89", "O9 -3.333 -0.362 -0.240 -1.72 +0.28", "O10 -1.980 -2.706 -0.240 -1.72 +0.28", "O11 -0.630 -1.919 -2.432 -1.72 +0.28", "O12 -1.976 0.414 -2.432 -1.72 +0.29", "Be13 3.414 0.394 0.282 +1.72 -0.35", "Be14 2.048 2.760 0.283 +1.72 -0.34", "Be15 2.098 -0.380 -1.874 +1.72 -0.27", "Be16 0.719 2.007 -1.874 +1.72 -0.26"]}, "references": {"F_O(+1)": "One F lies on a 4-fold site of O, with 4 Be at 1.80 to 1.89 Å.", "Li_Be(-1)": "One Li lies on a 4-fold site of Be, with 4 O at 1.81 to 1.83 Å."}, "primitive_cell_Å": ["2.6907 0.0000 0.0000", "-1.3454 2.3303 0.0000", "0.0000 0.0000 4.3706"], "supercell_matrix": [[-3, -5, 1], [-5, -3, -1], [4, 1, -2]], "nearest_image_Å": 12.5}, "run_times": ["r²SCAN relaxation in VASP, with core levels and a triplet's single point, 3 runs (224 atoms): 604 to 760 s each on 16 vCPUs (AMD EPYC).", "r²SCAN relaxation of the perfect cell in VASP, with core levels (224 atoms): 248 s on 16 vCPUs (AMD EPYC).", "r²SCAN single point in VASP, and its Bader charges in critic2, 4 runs (224 atoms): 207 to 473 s each on 16 vCPUs (AMD EPYC, Intel Xeon).", "r²SCAN single points without a core hole and with each, in VASP, from a semilocal warm-up, 4 runs (224 atoms): 428 to 721 s each on 16 vCPUs (AMD EPYC).", "HSE06 single point without a core hole, in VASP, from a semilocal warm-up, 4 runs (224 atoms): 876 to 1,024 s each on 16 vCPUs (AMD EPYC, Intel Xeon).", "HSE06 single point with a core hole, in VASP, from a semilocal warm-up, 6 runs (224 atoms): 675 to 986 s each on 16 vCPUs (AMD EPYC, Intel Xeon).", "PBEsol single points without a core hole and with each, in VASP, from a semilocal warm-up, 4 runs (224 atoms): 212 to 362 s each on 16 vCPUs (AMD EPYC, Intel Xeon).", "PBEsol single point without a core hole, in VASP, from a semilocal warm-up (224 atoms): 63 s on 16 vCPUs (AMD EPYC)."]}